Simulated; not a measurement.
{"formula": "InGaAs2", "space_group": "I-42d", "property": "orbital make-up of the electronic states", "method": {"name": "r²SCAN+rVV10, with Löwdin's projections of the states", "program": "our DFT code", "known_error": "In our tests on 61 crystals, our DFT code and VASP agreed within 0.05 eV on a centre and 1 point on a share nine times in ten, but another choice of orbitals often changes a share by 10 to 60% of itself, and typically moves a centre by 0.1 eV, or by 0.3 for an early metal's d and 0.7 for a metal's p."}, "notes": ["Our DFT code projects the states on free atoms' orbitals, made orthogonal by Löwdin's method, and our own script averages over energy, so counts and shares are approximate.", "A shell's centre is the mean energy of the middle 80% of its filled states, over all its element's atoms, and its marks are the means around their 10% and 90% points. Its count includes its share of the bonds, so a formally empty shell has one too.", "Energies are from the valence-band top, and states are counted down to −17 eV. A shell may have gaps between its marks, so its centre is a mean and needn't be a level. Weight in a distant band can pull a mark far out, and the centre too.", "The shares of the highest filled and the lowest empty state are means over any states that are degenerate with them. Those within 0.3 eV can differ, since a flatter band nearby can outweigh that state.", "The rest of the states lies in shells that aren't named, such as most elements' outer s, or in no orbital, as between the atoms.", "These states are calculated without spin–orbit coupling, which would split In 5p."], "caution": "Some of these results are doubtful; see the notes after them.", "values": {"filled_shells": {"In 5s": {"electrons_per_atom": 1.0, "centre_eV": -5.86, "lower_mark_eV": -11.2, "upper_mark_eV": -3.1}, "In 5p": {"electrons_per_atom": 1.7, "centre_eV": null, "lower_mark_eV": null, "upper_mark_eV": -1.1}, "Ga 4s": {"electrons_per_atom": 1.1, "centre_eV": -7.04, "lower_mark_eV": -11.8, "upper_mark_eV": -3.7}, "Ga 4p": {"electrons_per_atom": 1.8, "centre_eV": null, "lower_mark_eV": null, "upper_mark_eV": -1.4}, "As 4s": {"electrons_per_atom": 1.5, "centre_eV": -10.82, "lower_mark_eV": -12.6, "upper_mark_eV": -6.9}, "As 4p": {"electrons_per_atom": 3.7, "centre_eV": -2.81, "lower_mark_eV": -6.0, "upper_mark_eV": -0.9}}, "shares_within_0.3_eV_of_the_valence_band_top_percent": {"As 4p": 84, "In 5p": 7, "Ga 4p": 6, "the rest": 2}, "shares_within_0.3_eV_of_the_conduction_band_bottom_percent": {"As 4s": 33, "In 5s": 28, "Ga 4s": 25, "As 4p": 10, "In 5p": 1, "Ga 4p": 1, "the rest": 1}, "shares_of_the_highest_filled_state_percent": {"As 4p": 88, "In 5p": 5, "Ga 4p": 5, "the rest": 2}, "shares_of_the_lowest_empty_state_percent": {"As 4s": 38, "In 5s": 32, "Ga 4s": 29, "the rest": 1}}, "structure": {"cell": {"a": 5.875, "c": 11.656}, "sites": [["In", "4a", 0, 0, 0], ["Ga", "4b", 0, 0, 0.5], ["As", "8d", 0.2757, 0.25, 0.125]], "relaxed_in": "r²SCAN+rVV10", "starting_structure": "a calculated one from the Alexandria database"}, "ground_state": {"method": "r²SCAN+rVV10", "program": "our DFT code", "energy_above_hull_meV_per_atom": 8, "magnetic_order": "none"}, "notes_on_the_results": {"notes": ["Part of In 5p lies far down, among the s bands, which pull its lower mark down to −11.2 eV, and can pull its centre too, which comes out at −4.12 eV, so neither is given as a value.", "Part of Ga 4p lies far down, among the s bands, which pull its lower mark down to −11.1 eV, and can pull its centre too, which comes out at −4.56 eV, so neither is given as a value.", "At the conduction-band bottom the band is so light that few k-points lie near it, so the shares within 0.3 eV of it may be off by 10 points.", "The remaining notes are on the crystal's structure and ground state.", "Only estimates put some other structures of this formula higher, so one may still be lower. They rest partly on a stored DFT result in our DFT code's r²SCAN, shifted by a fit to the scale of our DFT code's r²SCAN+rVV10, and partly on a structure that a learned potential relaxed, and DFT didn't.", "At its size, the gap in r²SCAN+rVV10 is typically 20 to 40% too narrow, by our tests, and can be under half the real one."]}, "run_times": {"this_property": ["Our DFT code, r²SCAN+rVV10 single point with density of states (8 atoms, 6×6×6 k-mesh, 11×11×11 k-mesh for the density of states): 18 s on 16 vCPUs (AMD EPYC)."]}}